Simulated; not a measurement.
{"formula": "Fe6RhPd5", "space_group": "Immm", "property": "magnetic ground state among collinear orders", "method": {"name": "r²SCAN", "program": "dft", "known_error": "On metals of V to Ni other than oxides and halides in our tests, it told rightly whether a magnet has a net moment or is an antiferromagnet in 82 of 96, made strong magnets' net moments 14% too large on average, and gave moments to 13 of 22 that have no magnetic order. Its competing phases and elements may have used any of our builds. Put on one zero, their energies agreed within 0.13 meV per atom in nine of ten, but about one magnetic run in fifty ended in another state."}, "notes": ["The moments are spins alone, and a site's is that within a sphere whose radius is about 0.4 of its atom's shortest bond.", "A label such as Fe1 counts that element's sites, in the structure's order.", "Moments that are too large can reverse the polarisation's sign, as they do in iron.", "r²SCAN puts the magnetic metals Cr, Fe and Co too low in energy beside many of their compounds, so one that has been made can seem unstable, most of all where that element is among its competing phases.", "In our tests r²SCAN made most magnetic metals' net moments too large, a few by over half. A weak moment can be several times too large, and even a large one may not be real."], "caution": "Some of these results are doubtful; see the notes after them.", "structure": {"cell": {"a": 3.869, "b": 7.316, "c": 11.575}, "sites": [["Fe", "4g", 0, 0.2443, 0], ["Fe", "8l", 0, 0.2531, 0.3353], ["Rh", "2b", 0, 0.5, 0.5], ["Pd", "2c", 0.5, 0.5, 0], ["Pd", "4i", 0, 0, 0.1702], ["Pd", "4j", 0.5, 0, 0.3354]], "relaxed_in": "r²SCAN", "starting_structure": "a calculated one from the Alexandria database"}, "values": {"magnetic_order": "ferromagnetic", "kind_of_order_is_decided_in_this_method": true, "net_moment_μB_per_formula_unit": 21.6, "magnetisation_T": 1.54, "site_moments_μB": {"Fe1": 3.28, "Fe2": 3.29, "Rh": 0.86, "Pd1": 0.36, "Pd2": 0.38, "Pd3": 0.38}, "spin_polarisation_at_fermi_level_percent": -65, "list_of_orders": [{"order": "parallel spins", "energy_meV_per_magnetic_atom": 0}, {"order": "spins opposed in none of the Fe1–Fe2 pairs at 2.72 Å, none of the Fe2–Fe2 pairs at 2.77 Å, half of the Fe1–Fe1 pairs at 3.57 Å and none of the Fe1–Fe2 pairs at 3.88 Å", "energy_meV_per_magnetic_atom": 43}, {"order": "spins opposed in none of the Fe1–Fe2 pairs at 2.72 Å, none of the Fe2–Fe2 pairs at 2.77 Å, all of the Fe1–Fe1 pairs at 3.57 Å and none of the Fe1–Fe2 pairs at 3.88 Å", "energy_meV_per_magnetic_atom": 79}, {"order": "spins opposed in all of the Fe1–Fe2 pairs at 2.72 Å, all of the Fe2–Fe2 pairs at 2.77 Å, all of the Fe1–Fe1 pairs at 3.57 Å and none of the Fe1–Fe2 pairs at 3.88 Å", "energy_meV_per_magnetic_atom": 100}]}, "ground_state": {"method": "r²SCAN", "program": "dft", "energy_above_hull_meV_per_atom": 37}, "notes_on_the_results": {"notes": ["By their coarse meshes of k-points, the list's energies can be several meV off.", "The polarisation is averaged over about 0.1 eV, and is negative since it favours the minority spin.", "This is the lowest state found from 19 collinear starts. The list's distances and energies, per Fe, are from rougher runs with fewer k-points, on the structure relaxed from parallel spins. With the two compared states relaxed and with the full k-points, the best other state of short period (spins opposed in half of the Fe1–Fe2 pairs at 2.72 Å, half of Fe2–Fe2 at 2.77 Å, none of Fe1–Fe1 at 3.57 Å and all of Fe1–Fe2 at 3.88 Å) lies 76 meV per Fe higher. An order that turns over less often, as with two layers up and two down, or unevenly, as with one spin in four, lies closer to parallel spins, at +43 meV per Fe in the rougher runs, but isn't counted as the best other state. The list leaves out further states, from +92 up.", "The ground state leaves out spin–orbit coupling, which is strong on Rh, and can change or remove the moments, and with them the order and any gap."]}}